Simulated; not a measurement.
{"formula": "AsS2", "space_group": "C2/m", "property": "dielectric response", "method": {"name": "r²SCAN perturbation theory for the field, and r²SCAN+rVV10 finite displacements for the vibrations, at 0 K", "program": "dft", "known_error": "In our tests against measurements, in r²SCAN, electronic permittivities of main-group and closed-shell compounds were typically 4% too high (65 crystals)."}, "notes": ["In our tests on crystals that have gaps under 1.5 eV and no Pb or Bi, the electronic permittivity was up to 40% off.", "The indices and the reflectance, at normal incidence, hold well below the gap and above the vibrations, and the polarisability is by Clausius and Mossotti's relation. A single permittivity is a mean over directions, and the single index and the reflectance follow from the mean electronic permittivity. The principal indices are listed lowest first, and the birefringence is their spread.", "Tensors have x along a and y in the plane of a and b, and a Born tensor is that of the atom at its site's listed position, with a row for each direction of the field. An element's sites are numbered in the structure's order.", "The listed frequencies are harmonic, at Γ and transverse, with each degenerate set given once, and a negative one is imaginary. Stability away from Γ wasn't calculated.", "The remaining notes are on the crystal's structure and ground state.", "The gap in r²SCAN+rVV10 is typically 20 to 30% too narrow, by our tests."], "caution": "Some of these results are doubtful; see the notes after them.", "values": {"static_permittivity": null, "electronic_permittivity": 12.2, "ionic_permittivity": null, "refractive_index": 3.49, "principal_refractive_indices": [2.503, 3.747, 4.04], "birefringence": 1.537, "reflectance_below_the_gap": 0.308, "electronic_polarisability_Å3_per_formula_unit": 12.2, "static_permittivity_tensor": null, "electronic_permittivity_tensor": [[14.0, 0, 0], [0, 16.3, 0], [0, 0, 6.26]], "born_charges_e": [{"site": "As1", "mean": 4.36, "tensor": [[4.34, 0, -1.1], [0, 7.55, 0], [-0.63, 0, 1.18]]}, {"site": "As2", "mean": 4.4, "tensor": [[4.43, 0, 0.85], [0, 7.41, 0], [0.5, 0, 1.35]]}, {"site": "S1", "mean": -2.4, "tensor": [[-2.79, 0, 0.31], [0, -3.69, 0], [-0.31, 0, -0.74]]}, {"site": "S2", "mean": -2.44, "tensor": [[-2.78, 0, 0.14], [0, -3.87, 0], [0.56, 0, -0.67]]}, {"site": "S3", "mean": -1.89, "tensor": [[-1.5, 0, 1.44], [0, -3.76, 0], [0.42, 0, -0.42]]}, {"site": "S4", "mean": -2.02, "tensor": [[-1.7, 0, -1.63], [0, -3.64, 0], [-0.54, 0, -0.7]]}], "infrared_active_frequencies_cm-1": [-120, -102, 32, 37, 69, 156, 161, 193, 199, 200, 215, 247, 249, 387, 396], "permittivity_that_each_adds": null, "other_optical_frequencies_cm-1": [-39, -24, 85, 98, 124, 138, 182, 193, 239, 245, 251, 256, 288, 292, 379, 387, 480, 486], "highest_polar_longitudinal_frequency_cm-1": 400}, "structure": {"cell": {"a": 14.67, "b": 3.686, "c": 11.421, "beta": 123.25}, "sites": [["As", "4i", 0.1286, 0, 0.4382], ["As", "4i", 0.1812, 0, 0.0598], ["S", "4i", 0.1718, 0, 0.8567], ["S", "4i", 0.2917, 0, 0.643], ["S", "4i", 0.4161, 0, 0.4415], ["S", "4i", 0.4691, 0, 0.0624]], "relaxed_in": "r²SCAN+rVV10", "starting_structure": "a guess, made by putting other elements into another crystal's structure, and relaxing or resizing it with learned potentials"}, "ground_state": {"method": "r²SCAN+rVV10", "program": "dft", "energy_above_hull_meV_per_atom": 59, "magnetic_order": "none"}, "notes_on_the_results": {"notes": ["Light that passes straight through the layers has indices of 3.747 and 4.040, which differ by 0.293. The least direct gap is only 1.48 eV in r²SCAN+rVV10, whose gaps are usually too narrow, so the electronic permittivity and the figures that grow with it may be too large. In our tests r²SCAN's ε∞ was 7% above measurement in GaAs, but 29% in Cu₂O, whose band edge has d states.", "The static permittivity is too unsure to count as a result. A vibration at Γ is imaginary, at 120i cm⁻¹, so in r²SCAN+rVV10 the crystal would distort, unless zero-point motion or heat holds it. The ions' response holds only at a minimum. Moving the atoms along the vibration at 120i cm⁻¹ would lower the space group to C2. From the electrons and the real vibrations alone, the static permittivity would be 21.7 along b, and from 7.57 to 25.1 in the plane of a and c, with a mean of 18.1. That leaves out a polar vibration that came out imaginary or at zero, so a real crystal's value may be far higher for a field along that vibration's dipole.", "The lowest optical vibration's kinetic energy is 55% S and 45% As, and the highest one's 100% S.", "By site, the lowest vibration's kinetic energy is 35% As2, 28% S4 and 17% S1.", "The structure's symmetry forbids piezoelectricity.", "The remaining notes are on the crystal's structure and ground state.", "Another structure of this formula, one from OQMD in space group C2, lies 44 meV per atom below the crystal.", "Another structure of this formula, one from the Materials Project in space group P2_1, whose strongest bonds, judged by their lengths, form chains, lies 41 meV per atom below the crystal."]}, "run_times": {"this_property": ["r²SCAN+rVV10 finite-difference Γ-point phonons with their ground state (12 atoms, 108 k-points): 99 s on 16 vCPUs (AMD EPYC).", "r²SCAN DFPT permittivity and Born charges with their ground state (12 atoms, 108 k-points, further k-points of its own for the field's response): 76 s on 16 vCPUs (AMD EPYC).", "Together these used 47 vCPU-minutes."]}}